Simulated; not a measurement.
{"capacitor": "A film of polar (Pca2₁) Hf₀.₅Zr₀.₅O₂ (001), 8 cation planes thick, at the polar bulk's lattice, between W(110) electrodes, with W in place of all the outermost cations and 1 O added for each outermost cation at the top face", "model": "It's a periodic stack at 0 K, which starts as one domain with abrupt, coherent interfaces, though the search may move their outermost anions. One slab of the electrode joins the film's top to the next image's bottom, which shorts the capacitor. The cell's area is 79.2 Å², each plane has 6 of the film's cations, and the electrodes are strained onto it. The alloy is one ordered arrangement, with the same composition in every layer, so its gap can differ from a random alloy's. Unless a change is named, the film starts stoichiometric, with each face ending in half of a plane of O, one for each outermost cation. Polarisation is counted from the cubic fluorite's, with every O kept between its two planes of cations.", "method": "Plane-wave PAW DFT in VASP 6.6.1 at 520 eV, with 2 irreducible k-points, Gaussian smearing of 0.15 eV and no spin. For each face the learned potential PET-MAD proposed structures, from a basin-hopping search of the registry and the outermost atoms' places, at one orientation of the electrode. Where it found several low ones, they were ranked by three DFT steps each, in a film of 6 cation planes whose middle was held as in the bulk. The whole stack's atoms and its third cell vector were then relaxed in r²SCAN+rVV10, with PET-MAD proposing the steps. Every other method is a single point on that structure. A barrier is the distance from the Fermi level to the film's band edge, extrapolated to its outermost cations along the straight line of the electrostatic potential at its middle's atoms, whose slope is the field. In a polar (001) fluorite that line is fitted with a tail from each face, which falls to 31% a plane, so its field is the one that the middle would have without the faces' distortions. r²SCAN+rVV10's edges are those of a crystal that repeats the film's middle, on a Γ-centred mesh and without spin–orbit coupling. Each other method's edges are those, moved by its difference from r²SCAN+rVV10 in the bulk. r²SCAN+rVV10, PBEsol, LDA and RPBE, whose gaps are too small, are each self-consistent in the whole stack, as is TASK, whose gap is wider. The values with HSE06's edges keep r²SCAN+rVV10's potential and Fermi level in the stack. The polarisation is the Berry phase of the crystal that repeats the middle, and the displacement field adds the electrons' response to the film's field, by PBEsol's optical permittivity. A layer's offset is null where it lacks a fifth or more of the bulk's anions. A contact is a pair within 1.2 times the sum of its covalent radii, and isn't a bond where anions lie between two metals.", "known_errors": "These ideal interfaces miss our marks against measured ones, which are rough, oxidised and full of defects. Our 52 barriers with HSE06's edges are a mean of 0.6 eV (28%) off, counting three that we couldn't calculate as wholly wrong, and their changes between electrodes 0.47 eV (94%), with 71% of signs right. In GaN the Fermi level always came out too near the valence band, by up to 1.2 eV. In our own tests, HSE06 in the whole stack differed from its edges alone by a mean of 0.15 eV, and by up to 0.7 (25%). An electrode twice as thick moved two stacks' barriers by up to 0.07 eV (3%), and Quantum ESPRESSO matched VASP's PBEsol barriers to a mean of 0.01 eV (under 1%). The barriers' changes on switching also miss our mark. Eight are a mean of 0.7 eV (130%) from measured ones, which is worse than guessing no change. SrRuO₃'s screening length on BaTiO₃ is 2.1 and 3.4 times two measured ones. An electrode twice as thick moved two stacks' changes by 0.05 eV (14 and 10%). The four built-in voltages that we checked against measurements were a mean of 1.3 V (about 190%) off, and two had the wrong sign. These energies have no measured values to be checked against. Faces of nearly the same energy can have very different barriers, and the search can miss a lower one. Between HfO₂, Hf₀.₅Zr₀.₅O₂ and ZrO₂ on one electrode, beyond the usual shift between those films, 30% of the barriers differed by over 0.25 eV (14% of their mean), and the worst by 2.5 eV, which can reverse the change on switching. So such a difference may come from the face that was found, and not from the film or electrode.", "numerical_checks": {"polarised_upwards": "The relaxation took 13 DFT points, and left a largest force of 0.021 eV/Å. With the faces' tails fitted, r²SCAN+rVV10's voltage across the film, as the top's barrier less the bottom's, is 0.01 V, where a plain line gives -0.16. A single point with spin ended with moments of up to 0.73 µB, on W, and an energy 0.139 eV a cell lower. A finer k-mesh moves PBEsol's barriers by up to 0.010 eV (0.2% of its gap), and the voltage across the film from -0.002 to -0.021 V. Spin moves r²SCAN+rVV10's barriers by up to 0.033 eV (0.7% of its gap), and the voltage across the film from 0.006 to -0.041 V.", "polarised_downwards": "The relaxation took 11 DFT points, and left a largest force of 0.044 eV/Å. With the faces' tails fitted, r²SCAN+rVV10's voltage across the film, as the top's barrier less the bottom's, is 0.46 V, where a plain line gives 0.28. A single point with spin kept some moments, but changed the energy by under 0.005 eV a cell, which is too little to tell whether the stack is magnetic. A finer k-mesh moves PBEsol's barriers by up to 0.015 eV (0.4% of its gap), and the voltage across the film from 0.437 to 0.430 V (by 2%)."}, "the_film's_bulk": {"lattice": "stress-free", "atoms_in_its_cell": 12, "that_cell's_r²SCAN+rVV10_edges_A": [5.245, 5.035, 5.057], "angles_deg": [90.0, 90.0, 90.0], "gaps_eV": {"r²SCAN+rVV10": 4.59, "PBEsol": 4.03, "LDA": 3.97, "RPBE": 4.14, "TASK": 5.33, "HSE06": 5.75}, "the_polar_phase's_r²SCAN+rVV10_polarisation_across_the_film_uC_per_cm2": 54.7, "its_PBEsol_optical_permittivity": 5.22}, "the_electrodes": {"crystal": "bcc W", "face": "W(110)", "r²SCAN+rVV10_bulk_a_b_c_A": [3.153, 3.153, 3.153], "principal_strains_to_fit_the_film_percent": [2.1, 0.3], "atomic_planes": 5, "atoms_in_its_first_plane": {"W": 11}}, "on_switching": {"about": "Each polarity has its own lowest interfaces, so these include any change in their bonding or registry, which a real electrode may not follow. The effective screening length is ε₀ times the barrier's change over the displacement field's, and is negative where that bonding outweighs the imperfect screening.", "the_bottom_electrode": {"electron_barrier_with_the_polarisation_pointing_away_less_towards_it_eV": {"r²SCAN+rVV10": -0.49, "PBEsol": -0.44, "LDA": -0.43, "RPBE": -0.46, "TASK": -0.55, "the_methods_agree_in_sign": "yes", "PBEsol_on_a_finer_k-mesh": -0.44, "r²SCAN+rVV10_with_spin": -0.48}, "r²SCAN+rVV10_effective_screening_length_A": -0.042}, "the_top_electrode": {"electron_barrier_with_the_polarisation_pointing_away_less_towards_it_eV": {"r²SCAN+rVV10": 0.94, "PBEsol": 0.88, "LDA": 0.89, "RPBE": 0.88, "TASK": 1.0, "the_methods_agree_in_sign": "yes", "PBEsol_on_a_finer_k-mesh": 0.89, "r²SCAN+rVV10_with_spin": 0.97}, "r²SCAN+rVV10_effective_screening_length_A": 0.08}, "built-in_voltage_as_the_top's_electron_barrier_less_the_bottom's_interpolated_to_no_displacement_field_V": {"r²SCAN+rVV10": 0.24, "PBEsol": 0.23, "LDA": 0.25, "RPBE": 0.21, "TASK": 0.33, "the_methods_agree_in_sign": "yes"}, "mean_of_the_two_electron_barriers_upwards_less_downwards_eV": {"r²SCAN+rVV10": -0.72, "PBEsol": -0.66, "LDA": -0.66, "RPBE": -0.67, "TASK": -0.78, "the_methods_agree_in_sign": "yes"}, "energy_polarised_upwards_less_downwards_J_per_m2": {"r²SCAN+rVV10": -0.36, "PBEsol": -0.31, "LDA": -0.39, "RPBE": -0.11, "the_methods_agree_in_sign": "yes", "PBEsol_on_a_finer_k-mesh": -0.29, "r²SCAN+rVV10_with_spin": -0.38}, "r²SCAN+rVV10_voltage_on_the_top_electrode_that_would_make_both_equally_stable_to_first_order_V": 0.34}, "what_the_change_does": {"about": "These are against the same capacitor with no change. The changed face was searched afresh, so they include any change in its reconstruction or registry, which can outweigh a small change's own effect.", "without_the_change": "It stays polar, with 107% of the bulk's polarisation across its middle.", "polarised_upwards": {"outcome": "It stays polar, with 99% of the bulk's polarisation across its middle.", "shift_of_the_top's_electron_barrier_eV": {"r²SCAN+rVV10": -0.52, "PBEsol": -0.48, "LDA": -0.46, "RPBE": -0.51, "TASK": -0.48, "the_methods_agree_in_sign": "yes"}}, "polarised_downwards": {"outcome": "It stays polar, with 93% of the bulk's polarisation across its middle, though at a face it became distorted.", "shift_of_the_top's_electron_barrier_eV": {"r²SCAN+rVV10": 0.9, "PBEsol": 0.84, "LDA": 0.86, "RPBE": 0.83, "TASK": 1.04, "the_methods_agree_in_sign": "yes"}}}, "polarised_upwards": {"outcome": "It stays polar, with 99% of the bulk's polarisation across its middle.", "between_the_outermost_cation_planes_A": 17.56, "barriers_at_the_bottom_and_top_eV": {"HSE06's edges on r²SCAN+rVV10's line-up": {"for_electrons": [1.93, 1.94], "for_holes": [3.84, 3.83]}, "r²SCAN+rVV10": {"for_electrons": [1.51, 1.52], "for_holes": [3.1, 3.09]}, "PBEsol": {"for_electrons": [1.26, 1.26], "for_holes": [2.78, 2.78]}, "LDA": {"for_electrons": [1.22, 1.22], "for_holes": [2.78, 2.77]}, "RPBE": {"for_electrons": [1.33, 1.32], "for_holes": [2.83, 2.84]}, "TASK": {"for_electrons": [1.83, 1.92], "for_holes": [3.52, 3.43]}, "PBEsol_on_a_finer_k-mesh": {"for_electrons": [1.27, 1.25], "for_holes": [2.77, 2.79]}, "r²SCAN+rVV10_with_spin": {"for_electrons": [1.53, 1.49], "for_holes": [3.09, 3.13]}}, "upward_field_in_the_film_MV_per_cm": {"r²SCAN+rVV10": 0.0, "PBEsol": 0.0, "LDA": 0.0, "RPBE": -0.1, "TASK": 0.5}, "r²SCAN+rVV10_in_the_middle": {"upward_polarisation_of_its_structure_at_no_field_uC_per_cm2": 54.5, "upward_displacement_field_uC_per_cm2": 54.5, "strain_across_the_film_percent": -0.1}, "r²SCAN+rVV10_cation_planes_from_the_bottom": {"height_A": [0.0, 2.5, 5.04, 7.56, 10.09, 12.62, 15.12, 17.56], "cations'_offset_above_their_layer's_anions_A": [null, 0.27, 0.29, 0.29, 0.29, 0.3, 0.31, 0.37], "that_offset_in_the_bulk_A": [0.29, 0.29, 0.29, 0.29, 0.29, 0.29, 0.29, 0.29], "states_at_the_Fermi_level_per_eV_and_cation": [0.11, 0.0068, 0.00036, 4.2e-05, 0.00024, 0.0029, 0.062, 1.2], "cations'_mean_Bader_charge_e": [2.44, 2.67, 2.67, 2.67, 2.67, 2.67, 2.65, 2.18]}, "r²SCAN+rVV10_interfaces": {"bottom": {"outermost_cations_to_the_electrode's_first_plane_A": 2.79, "that_plane's_buckling_A": 0.23, "outermost_non-metals'_heights_beyond_those_cations_A": {"O": [1.12, 1.19, 1.22, 1.36, 1.38, 1.47]}, "contacts_from_the_film_to_the_electrode": [{"pair": "O–W", "per_nm2": 18.9, "shortest_and_mean_A": [2.07, 2.18]}, {"pair": "Zr–W", "per_nm2": 13.9, "shortest_and_mean_A": [2.94, 3.4]}, {"pair": "Hf–W", "per_nm2": 15.1, "shortest_and_mean_A": [2.94, 3.51]}], "Bader_charge_of_the_electrode's_nearer_half_e_per_nm2": 3.21, "outermost_non-metals'_mean_Bader_charges_e": {"O": -1.26}, "search": "PET-MAD relaxed 192 structures, and DFT tried 4. In J/m² over the chosen one they had 0.00, 0.04, 0.20, 0.16 in r²SCAN+rVV10, roughly, and 0.00, 0.04, 0.13, 0.14 on PET-MAD."}, "top": {"outermost_cations_to_the_electrode's_first_plane_A": 2.67, "that_plane's_buckling_A": 0.26, "outermost_non-metals'_heights_beyond_those_cations_A": {"O": [-0.01, 0.24, 0.45, 0.49, 0.59, 0.63, 0.86, 0.96, 1.1, 1.23, 1.38, 1.46]}, "contacts_from_the_film_to_the_electrode": [{"pair": "O–W", "per_nm2": 24.0, "shortest_and_mean_A": [1.98, 2.17]}, {"pair": "W–W", "per_nm2": 29.0, "shortest_and_mean_A": [2.72, 3.36]}], "Bader_charge_of_the_electrode's_nearer_half_e_per_nm2": 6.15, "outermost_non-metals'_mean_Bader_charges_e": {"O": -1.07}, "search": "PET-MAD relaxed 192 structures, and DFT tried 4. In J/m² over the chosen one they had 0.01, 0.00, 0.00, 0.10 in r²SCAN+rVV10, roughly, and -0.06, -0.03, 0.00, 0.02 on PET-MAD."}}, "r²SCAN+rVV10_structure": {"formula": "O102Hf21Zr21W61", "cell_A": [[5.245, 0.0, 0.0], [0.005, 15.105, 0.0], [2.068, 7.296, 31.802]], "only_these_atoms_are_printed": "those from 0.7 Å inside the outermost cations' planes to 3.7 Å outside", "atoms_x_y_z_A": "W 0.63 4.58 -2.91; W 3.39 3.07 -2.90; W 2.11 11.35 -2.89; W 4.94 10.05 -2.84; W 3.87 0.50 -2.83; W 2.43 8.52 -2.74; W 1.52 14.25 -2.73; W 0.96 1.78 -2.72; W 2.96 5.82 -2.71; W 5.24 7.15 -2.70; W 4.39 12.68 -2.68; O 1.35 9.98 -1.47; O 4.18 8.72 -1.38; O 3.34 14.20 -1.36; O 0.65 3.35 -1.22; O 3.26 4.25 -1.19; O 0.57 13.37 -1.12; Hf 5.02 4.91 -0.05; Zr 2.41 12.66 -0.04; Zr 2.39 2.60 -0.03; Hf 5.05 15.04 0.00; Zr 2.52 7.53 0.03; Hf 5.09 10.02 0.10; O 0.75 6.61 0.64; O 3.38 11.00 0.68; O 3.36 0.94 0.70; W 0.30 2.57 17.50; W 0.31 12.59 17.53; W 2.81 9.98 17.53; W 2.89 4.89 17.55; O 4.45 11.01 17.55; W 0.32 7.60 17.63; W 2.96 14.99 17.65; O 1.80 11.52 17.81; O 4.41 1.06 18.01; O 1.78 1.39 18.05; O 1.29 5.90 18.16; O 3.98 6.42 18.19; O 4.31 3.84 18.42; O 2.09 8.38 18.52; O 1.63 3.63 18.66; O 0.59 14.11 18.79; O 3.15 13.35 18.95; O 4.96 8.99 19.03; W 1.70 2.16 20.11; W 1.33 5.11 20.12; W 4.49 0.96 20.16; W 3.13 9.15 20.18; W 2.58 11.73 20.20; W 2.16 14.61 20.24; W 4.91 13.12 20.25; W 3.69 6.28 20.26; W 0.76 7.73 20.31; W 0.21 10.57 20.31; W 4.12 3.58 20.38"}}, "polarised_downwards": {"outcome": "It stays polar, with 93% of the bulk's polarisation across its middle, though at a face it became distorted.", "between_the_outermost_cation_planes_A": 17.92, "barriers_at_the_bottom_and_top_eV": {"HSE06's edges on r²SCAN+rVV10's line-up": {"for_electrons": [2.43, 2.88], "for_holes": [3.38, 2.92]}, "r²SCAN+rVV10": {"for_electrons": [2.0, 2.46], "for_holes": [2.64, 2.19]}, "PBEsol": {"for_electrons": [1.7, 2.14], "for_holes": [2.38, 1.94]}, "LDA": {"for_electrons": [1.64, 2.11], "for_holes": [2.38, 1.92]}, "RPBE": {"for_electrons": [1.78, 2.2], "for_holes": [2.41, 2.0]}, "TASK": {"for_electrons": [2.38, 2.92], "for_holes": [3.0, 2.46]}, "PBEsol_on_a_finer_k-mesh": {"for_electrons": [1.72, 2.15], "for_holes": [2.36, 1.93]}}, "upward_field_in_the_film_MV_per_cm": {"r²SCAN+rVV10": 2.5, "PBEsol": 2.4, "LDA": 2.6, "RPBE": 2.3, "TASK": 3.0}, "r²SCAN+rVV10_in_the_middle": {"upward_polarisation_of_its_structure_at_no_field_uC_per_cm2": -51.0, "upward_displacement_field_uC_per_cm2": -49.8, "strain_across_the_film_percent": -0.1}, "r²SCAN+rVV10_cation_planes_from_the_bottom": {"height_A": [0.0, 2.49, 5.01, 7.54, 10.06, 12.6, 15.12, 17.92], "cations'_offset_above_their_layer's_anions_A": [null, -0.29, -0.28, -0.28, -0.27, -0.26, -0.25, 0.21], "that_offset_in_the_bulk_A": [-0.29, -0.29, -0.29, -0.29, -0.29, -0.29, -0.29, -0.29], "states_at_the_Fermi_level_per_eV_and_cation": [0.21, 0.0085, 0.0006, 5.3e-05, 6.9e-05, 0.001, 0.015, 0.74], "nearest_phase_of_each_pair_of_neighbouring_layers": ["polar downwards", "polar downwards", "polar downwards", "polar downwards", "polar downwards", "polar downwards", "distorted"], "cations'_mean_Bader_charge_e": [2.31, 2.66, 2.67, 2.67, 2.67, 2.67, 2.68, 2.44]}, "r²SCAN+rVV10_interfaces": {"bottom": {"outermost_cations_to_the_electrode's_first_plane_A": 2.58, "that_plane's_buckling_A": 0.34, "outermost_non-metals'_heights_beyond_those_cations_A": {"O": [0.34, 0.39, 0.46, 0.49, 0.54, 0.93]}, "contacts_from_the_film_to_the_electrode": [{"pair": "O–W", "per_nm2": 8.8, "shortest_and_mean_A": [2.01, 2.08]}, {"pair": "Zr–W", "per_nm2": 15.1, "shortest_and_mean_A": [2.84, 3.27]}, {"pair": "Hf–W", "per_nm2": 15.1, "shortest_and_mean_A": [2.87, 3.32]}], "Bader_charge_of_the_electrode's_nearer_half_e_per_nm2": 0.07, "outermost_non-metals'_mean_Bader_charges_e": {"O": -1.26}, "search": "PET-MAD relaxed 192 structures, and DFT tried 4. In J/m² over the chosen one they had 0.00, 0.08, 0.11, 0.12 in r²SCAN+rVV10, roughly, and 0.00, 0.07, 0.09, 0.11 on PET-MAD."}, "top": {"outermost_cations_to_the_electrode's_first_plane_A": 2.7, "that_plane's_buckling_A": 0.46, "outermost_non-metals'_heights_beyond_those_cations_A": {"O": [0.58, 0.62, 0.63, 0.71, 0.82, 0.86, 0.97, 1.08, 1.12, 1.12, 1.13, 1.14]}, "contacts_from_the_film_to_the_electrode": [{"pair": "O–W", "per_nm2": 24.0, "shortest_and_mean_A": [1.98, 2.14]}, {"pair": "W–W", "per_nm2": 27.8, "shortest_and_mean_A": [2.75, 3.37]}], "the_film_is_reconstructed_here": "Its atoms under the outermost cations lie up to 0.8 Å from the bulk's sites.", "Bader_charge_of_the_electrode's_nearer_half_e_per_nm2": 6.68, "outermost_non-metals'_mean_Bader_charges_e": {"O": -1.08}, "search": "PET-MAD relaxed 192 structures, and DFT tried 4. In J/m² over the chosen one they had 0.16, 0.24, 0.00, 0.25 in r²SCAN+rVV10, roughly, and -0.04, -0.00, 0.00, 0.01 on PET-MAD."}}, "r²SCAN+rVV10_structure": {"formula": "O102W61Hf21Zr21", "cell_A": [[5.245, 0.0, 0.0], [0.005, 15.105, 0.0], [-2.037, -3.354, 32.014]], "only_these_atoms_are_printed": "those from 0.7 Å inside the outermost cations' planes to 3.7 Å outside", "atoms_x_y_z_A": "W 4.95 6.96 -2.77; W 2.63 5.62 -2.75; W 1.58 11.10 -2.63; W 0.77 1.49 -2.61; W 3.69 0.14 -2.60; W 3.90 12.46 -2.59; W 1.16 13.83 -2.59; W 2.02 8.31 -2.49; W 4.50 9.75 -2.46; W 3.09 2.83 -2.43; W 0.32 4.32 -2.43; O 3.75 13.87 -0.93; O 1.12 13.93 -0.54; O 1.88 8.30 -0.49; O 4.46 9.45 -0.46; O 0.47 4.31 -0.39; O 3.09 3.05 -0.34; Zr 2.39 0.28 -0.08; Zr 2.53 10.17 0.00; Hf 5.04 2.43 0.00; Hf 5.09 12.51 0.02; Zr 2.46 4.98 0.02; Hf 5.20 7.61 0.04; W 0.62 9.96 17.89; W 0.63 4.89 17.92; W 3.25 2.64 17.92; W 0.61 14.95 17.93; W 3.23 7.69 17.94; W 3.21 12.72 17.95; O 1.93 11.29 18.50; O 4.55 11.32 18.54; O 2.29 1.01 18.56; O 2.18 6.14 18.64; O 4.86 6.48 18.74; O 4.79 1.51 18.78; O 1.75 8.67 18.89; O 4.18 4.09 19.00; O 1.48 13.56 19.04; O 4.12 14.24 19.05; O 1.58 3.39 19.05; O 4.42 8.99 19.07; W 3.45 0.88 20.34; W 1.68 11.86 20.50; W 4.43 10.52 20.54; W 5.20 5.12 20.57; W 4.75 7.63 20.59; W 0.62 2.18 20.61; W 2.88 3.66 20.66; W 2.40 6.41 20.68; W 1.11 14.65 20.77; W 1.98 9.14 20.80; W 3.91 13.16 20.80"}}, "run_times": ["r²SCAN+rVV10 relaxation of the film's bulk crystal in VASP (12 atoms): 974 s on 32 vCPUs (AMD EPYC).", "r²SCAN+rVV10, PBEsol, LDA, RPBE, TASK band edges of the film's bulk crystal in VASP (12 atoms): 110 s on 32 vCPUs (AMD EPYC).", "HSE06 band edges of the film's bulk crystal in VASP (12 atoms): 2,856 s on 32 vCPUs (AMD EPYC).", "r²SCAN+rVV10 Berry phases and PBEsol optical permittivity of the film's bulk crystal in VASP (12 atoms): 1,084 s on 32 vCPUs (AMD EPYC).", "r²SCAN+rVV10 relaxation of an electrode's bulk crystal in VASP (2 atoms): 181 s on 16 vCPUs (AMD EPYC).", "search for an interface's structure with the learned potential PET-MAD, 4 runs (127 to 133 atoms): 578 to 816 s each on 32 vCPUs (AMD EPYC, Intel Xeon).", "first relaxation of a capacitor with the learned potential PET-MAD, 18 runs (163 to 205 atoms): 19 to 74 s each on 8 vCPUs (AMD EPYC).", "r²SCAN+rVV10 relaxation of a capacitor in VASP, with steps from PET-MAD, 20 runs (163 to 205 atoms): 1,324 to 6,324 s each on 32 vCPUs (AMD EPYC, Intel Xeon).", "r²SCAN+rVV10 single point of a capacitor in VASP, with Bader charges by critic2, 3 runs (199 to 205 atoms): 1,432 to 2,947 s each on 32 vCPUs (AMD EPYC).", "PBEsol, LDA, RPBE single points of a capacitor in VASP, 3 runs (199 to 205 atoms): 1,324 to 1,621 s each on 32 vCPUs (AMD EPYC, Intel Xeon).", "PBEsol single point of a capacitor in VASP, 3 runs (199 to 205 atoms): 834 to 2,415 s each on 32 vCPUs (AMD EPYC, Intel Xeon).", "r²SCAN+rVV10 single point of a capacitor with spin in VASP, 3 runs (199 to 205 atoms): 2,469 to 3,884 s each on 32 vCPUs (AMD EPYC).", "TASK single point of a capacitor in VASP, 3 runs (199 to 205 atoms): 1,047 to 2,053 s each on 32 vCPUs (AMD EPYC, Intel Xeon).", "r²SCAN+rVV10 band edges and Berry phase of a crystal that repeats the film's middle in VASP, 3 runs (12 atoms): 81 to 154 s each on 32 vCPUs (AMD EPYC).", "tighter r²SCAN+rVV10 single point of a capacitor with spin in VASP (199 atoms): 4,264 s on 32 vCPUs (AMD EPYC)."]}